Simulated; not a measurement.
{"formula": "Al2W3O12", "space_group": "Pbcn", "property": "the optical frequencies, with the atoms that move in each", "method": {"name": "lattice dynamics at Γ, starting from the crystal as relaxed in HSE06", "program": "our DFT code", "run_in": "HSE06", "as_run": ["Our DFT code calculated the vibrations at Γ by perturbation theory in HSE06, for the relaxed crystal. The force constants come from a coarser k-mesh than usual, and are corrected by the change that r²SCAN shows between the two."], "in_general": "The harmonic frequencies at the zone centre of the primitive cell are calculated in the ground state's own method and magnetic order, for a metal or an insulator. They leave out the longitudinal shift, anharmonicity and the rest of the zone, so they can't show that a crystal is stable. Against 15 or more crystals' measurements, r²SCAN's and HSE06's highest frequency was typically 2 or 3% off, more if soft. Our DFT code gives the force constants, or VASP the forces on displaced atoms, from which our own scripts take them. The scripts impose the crystal's symmetry and the acoustic sum rule, and find the modes."}, "notes": ["Our DFT code calculated the vibrations at Γ by perturbation theory in HSE06, for the relaxed crystal. The force constants come from a coarser k-mesh than usual, and are corrected by the change that r²SCAN shows between the two."], "values": {"lowest_optical_vibration_at_Γ_in_cm⁻¹": 43, "highest_vibration_at_Γ_without_the_longitudinal_shift_in_cm⁻¹": 1080}, "structure": {"cell": {"a": 12.705, "b": 9.088, "c": 9.171}, "sites": [["Al", "8d", 0.1184, 0.2502, 0.033], ["W", "4c", 0, 0.5263, 0.25], ["W", "8d", 0.1445, 0.1068, 0.3845], ["O", "8d", 0.0228, 0.1847, 0.4339], ["O", "8d", 0.0682, 0.3623, 0.8753], ["O", "8d", 0.0916, 0.4134, 0.1582], ["O", "8d", 0.1394, 0.0851, 0.9124], ["O", "8d", 0.1647, 0.1416, 0.197], ["O", "8d", 0.2451, 0.1851, 0.4921]], "relaxed_in": "HSE06", "starting_structure": "a calculated one from the Materials Project"}, "notes_on_the_results": {"notes": ["Optical vibrations at Γ in cm⁻¹, each with the element that has the largest share of its kinetic energy: 43 (81% O), 57 (55% O), 57 (60% W), 60 (65% W), 65 (66% W), 71 (61% W), 71 (65% W), 72 (49% O), 75 (54% W), 78 (53% W), 78 (64% W), 82 (72% W), 91 (80% O), 92 (54% O), 93 (80% O), 94 (62% W), 94 (54% O), 95 (66% W), 95 (70% W), 102 (63% W), 104 (68% W), 107 (67% O), 109 (68% W), 111 (69% O), 114 (54% W), 115 (73% W), 121 (58% O), 121 (50% W), 124 (75% W), 126 (74% W), 129 (78% W), 131 (60% W), 131 (72% W), 131 (54% W), 134 (66% W), 135 (72% W), 136 (75% W), 152 (78% O), 156 (67% W), 161 (74% O), 162 (61% W), 162 (70% O), 164 (60% W), 164 (96% O), 164 (53% O), 177 (84% O), 184 (71% O), 197 (83% O), 198 (86% O), 198 (76% O), 203 (84% O), 210 (88% O), 211 (81% O), 217 (77% O), 217 (76% O), 225 (90% O), 228 (91% O), 229 (79% O), 230 (84% O), 233 (85% O), 239 (91% O), 242 (91% O), 249 (86% O), 251 (91% O), 254 (90% O), 270 (95% O), 271 (79% O), 278 (96% O), 279 (74% O), 279 (81% O), 280 (73% O), 287 (90% O), 288 (83% O), 289 (81% O), 294 (81% O), 295 (90% O), 295 (77% O), 299 (86% O), 300 (78% O), 301 (85% O), 302 (82% O), 304 (78% O), 305 (79% O), 305 (86% O), 308 (88% O), 308 (84% O), 312 (89% O), 317 (85% O), 318 (87% O), 319 (92% O), 323 (77% O), 325 (82% O), 327 (88% O), 328 (92% O), 337 (91% O), 339 (77% O), 339 (88% O), 340 (83% O), 346 (88% O), 349 (82% O), 351 (91% O), 351 (82% O), 352 (87% O), 355 (75% O), 355 (83% O), 361 (71% O), 362 (92% O), 363 (85% O), 367 (86% O), 370 (96% O), 370 (69% O), 373 (77% O), 374 (85% O), 375 (96% O), 380 (73% O), 381 (94% O), 382 (88% O), 390 (67% O), 394 (84% O), 395 (95% O), 396 (74% O), 396 (87% O), 397 (79% O), 400 (79% O), 400 (93% O), 401 (85% O), 404 (97% O), 407 (81% O), 412 (77% O), 418 (73% Al), 420 (58% Al), 421 (70% Al), 421 (68% Al), 427 (58% Al), 427 (68% Al), 428 (51% Al), 429 (65% Al), 430 (63% Al), 430 (51% O), 434 (49% Al), 435 (61% Al), 438 (49% Al), 443 (48% Al), 451 (53% Al), 458 (54% Al), 464 (72% Al), 468 (74% Al), 470 (65% Al), 470 (51% Al), 473 (70% Al), 499 (68% Al), 511 (71% Al), 513 (70% Al), 845 (89% O), 848 (89% O), 849 (89% O), 851 (89% O), 851 (89% O), 855 (89% O), 858 (89% O), 859 (89% O), 861 (89% O), 863 (89% O), 871 (89% O), 896 (89% O), 899 (90% O), 902 (90% O), 904 (90% O), 905 (90% O), 909 (90% O), 911 (90% O), 912 (90% O), 913 (90% O), 914 (90% O), 916 (91% O), 917 (90% O), 917 (90% O), 919 (90% O), 924 (91% O), 925 (91% O), 926 (90% O), 926 (91% O), 1009 (92% O), 1017 (94% O), 1023 (96% O), 1035 (95% O), 1041 (96% O), 1050 (97% O), 1051 (95% O), 1054 (97% O), 1058 (98% O), 1059 (98% O), 1060 (93% O), 1061 (95% O), 1063 (97% O), 1064 (97% O), 1069 (96% O), 1071 (97% O), 1074 (96% O), 1076 (99% O), 1080 (100% O). In a polar crystal these are the transverse frequencies.", "Each element's frequency in cm⁻¹, if one of its atoms moved in every primitive cell, all in step, with the other atoms held, as a root mean square over sites and directions: Al 412, W 327 and O 590. The root mean square of all the frequencies at Γ, with the three acoustic ones as zero, is 534 cm⁻¹."]}, "run_times": {"this_calculation": ["Our DFT code, HSE06 DFPT Γ-point phonons with their ground state (68 atoms, 4 k-points): 15 min on 32 vCPUs (AMD EPYC).", "Our DFT code, r²SCAN DFPT Γ-point phonons with their ground state, 2 runs (68 atoms): 2.5 min (4 k-points) and 4.5 min (8 k-points) on 16 vCPUs.", "Together these used 9.9 vCPU-hours."]}}